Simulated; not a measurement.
{"series": "Loss of Me from MMe as a radical, in the gas", "what_changes": "the central atom, M", "about": "These values are gathered from the members' own records, and the series may have further members that aren't given here. A pair of members is compared in the methods that have both. The methods disagree on it if two put it in opposite orders, each by more than any stated margin, and it's otherwise too close to tell if one is within that margin. Signs are counted likewise. A percentage is null where the mean size is within the margin. Agreement between methods doesn't show that they're right.", "quantities": [{"quantity": "the reaction's enthalpy at 298 K, in kJ/mol", "methods_and_checks": [{"for": ["LiMe", "ZnMe", "CdMe", "BMe", "AlMe", "GaMe", "InMe", "SiMe", "GeMe", "SnMe", "PbMe", "PMe", "AsMe", "SbMe", "BiMe", "SMe", "SeMe", "TeMe"], "about": "Single points, in Gaussian bases, on PBE0-D3(BJ) structures, with shared vibrational and spin–orbit terms. CCSD(T) is in a triple-zeta basis, with MP2's correction to quadruple zeta. A member may never have been made. The check that follows covers only the members that are marked as within it. On 36 measured main-group bond enthalpies (nearly all to H, halogens or alkyls, and none of them to Ga or In), ωB97M-V is off by a mean of 10 kJ/mol (3.1%), and passes the marks that were set beforehand."}, {"for": ["TiMe", "ZrMe", "HfMe", "TaMe", "CuMe", "AgMe"], "about": "Single points, in Gaussian bases, on PBE0-D3(BJ) structures, with shared vibrational and spin–orbit terms. CCSD(T) is in a triple-zeta basis, with MP2's correction to quadruple zeta. A member may never have been made. The check that follows covers only the members that are marked as within it. On 30 measured transition metals' bond enthalpies (nearly all to F, Cl or methyl, and none of them to Zr or Hf), ωB97M-V is off by a mean of 18 kJ/mol (4.8%), and passes the marks that were set beforehand."}], "members": [{"member": "LiMe", "ωB97M-V": 210.8, "PBE0-D3(BJ)": 183.8, "r²SCAN-D4": 177.3, "ωB97M(2)": 200.4, "CCSD(T)": 199.8}, {"member": "TiMe", "note": "It's within the check. The methods disagree on the spin of Ti: the quintet is lower in r²SCAN-D4. Every value is for the triplet. CCSD(T) is unsure for TiMe, whose T1 diagnostic is 0.042.", "ωB97M-V": 209.6, "PBE0-D3(BJ)": 246.5, "r²SCAN-D4": 265.0, "ωB97M(2)": 205.0, "CCSD(T)": 195.2}, {"member": "ZrMe", "note": "The methods disagree on the spin of ZrMe: the quartet is lower in PBE0-D3(BJ) and r²SCAN-D4. Every value is for the doublet. Zr has a degenerate ground state, whose spin–orbit lowering (about 9 kJ/mol to first order) is treated only roughly, and may be missed in part or wholly. Every method shares that error. The methods disagree on the spin of Zr: the quintet is lower in PBE0-D3(BJ) and r²SCAN-D4. Every value is for the triplet.", "ωB97M-V": 249.6, "PBE0-D3(BJ)": 261.3, "r²SCAN-D4": 253.9, "ωB97M(2)": 248.1, "CCSD(T)": 247.3}, {"member": "HfMe", "note": "HfMe has a degenerate ground state, whose spin–orbit lowering (about 16 kJ/mol to first order) is treated only roughly, and may be missed in part or wholly. Every method shares that error. Hf has a degenerate ground state, whose spin–orbit lowering (about 37 kJ/mol to first order) is treated only roughly, and may be missed in part or wholly. Every method shares that error.", "ωB97M-V": 264.5, "PBE0-D3(BJ)": 264.3, "r²SCAN-D4": 259.1, "ωB97M(2)": 269.5, "CCSD(T)": 263.7}, {"member": "TaMe", "note": "It's within the check. Ta has a degenerate ground state, whose spin–orbit lowering (about 47 kJ/mol to first order) is treated only roughly, and may be missed in part or wholly. Every method shares that error.", "ωB97M-V": 208.4, "PBE0-D3(BJ)": 216.2, "r²SCAN-D4": 220.0, "ωB97M(2)": 216.4, "CCSD(T)": 206.1}, {"member": "CuMe", "note": "It's within the check. The DFT code warned of Cu in CCSD(T) (reference not lowest), so that method's value is less sure.", "ωB97M-V": 243.4, "PBE0-D3(BJ)": 229.2, "r²SCAN-D4": 242.7, "ωB97M(2)": 248.8, "CCSD(T)": 246.7}, {"member": "AgMe", "note": "It's within the check. ωB97M-V is 39% from this reaction's measured enthalpy, which is 134 kJ/mol by the data of Luo, Bond Dissociation Energies, CRC Handbook of Chemistry and Physics (2010), Tables 2 to 4. Either may be at fault.", "ωB97M-V": 186.8, "PBE0-D3(BJ)": 173.8, "r²SCAN-D4": 174.5, "ωB97M(2)": 184.0, "CCSD(T)": 185.7}, {"member": "ZnMe", "note": "It's within the check.", "ωB97M-V": 68.7, "PBE0-D3(BJ)": 74.5, "r²SCAN-D4": 74.1, "ωB97M(2)": 72.2, "CCSD(T)": 68.2}, {"member": "CdMe", "note": "It's within the check.", "ωB97M-V": 51.3, "PBE0-D3(BJ)": 51.3, "r²SCAN-D4": 48.5, "ωB97M(2)": 47.7, "CCSD(T)": 36.1}, {"member": "BMe", "ωB97M-V": 398.4, "PBE0-D3(BJ)": 385.6, "r²SCAN-D4": 368.3, "ωB97M(2)": 391.9, "CCSD(T)": 376.1}, {"member": "AlMe", "ωB97M-V": 308.2, "PBE0-D3(BJ)": 290.9, "r²SCAN-D4": 278.1, "ωB97M(2)": 304.6, "CCSD(T)": 295.3}, {"member": "GaMe", "ωB97M-V": 262.1, "PBE0-D3(BJ)": 255.9, "r²SCAN-D4": 245.3, "ωB97M(2)": 264.8, "CCSD(T)": 259.7}, {"member": "InMe", "note": "In has a degenerate ground state, whose spin–orbit lowering (about 19 kJ/mol to first order) is treated only roughly, and may be missed in part or wholly. Every method shares that error.", "ωB97M-V": 217.8, "PBE0-D3(BJ)": 211.2, "r²SCAN-D4": 199.5, "ωB97M(2)": 218.6, "CCSD(T)": 213.7}, {"member": "SiMe", "note": "It's within the check.", "ωB97M-V": 299.0, "PBE0-D3(BJ)": 293.5, "r²SCAN-D4": 279.9, "ωB97M(2)": 292.0, "CCSD(T)": 284.2}, {"member": "GeMe", "note": "It's within the check.", "ωB97M-V": 251.9, "PBE0-D3(BJ)": 250.7, "r²SCAN-D4": 241.0, "ωB97M(2)": 253.2, "CCSD(T)": 245.6}, {"member": "SnMe", "note": "It's within the check. SnMe has a degenerate ground state, whose spin–orbit lowering (about 13 kJ/mol to first order) is treated only roughly, and may be missed in part or wholly. Every method shares that error. Sn has a degenerate ground state, whose spin–orbit lowering (about 31 kJ/mol to first order) is treated only roughly, and may be missed in part or wholly. Every method shares that error.", "ωB97M-V": 209.9, "PBE0-D3(BJ)": 206.7, "r²SCAN-D4": 195.5, "ωB97M(2)": 210.3, "CCSD(T)": 203.6}, {"member": "PbMe", "note": "It's within the check. PbMe has a degenerate ground state, whose spin–orbit lowering (about 39 kJ/mol to first order) is treated only roughly, and may be missed in part or wholly. Every method shares that error. Pb has a degenerate ground state, whose spin–orbit lowering (about 110 kJ/mol to first order) is treated only roughly, and may be missed in part or wholly. Every method shares that error.", "ωB97M-V": 145.1, "PBE0-D3(BJ)": 142.3, "r²SCAN-D4": 129.8, "ωB97M(2)": 145.5, "CCSD(T)": 140.9}, {"member": "PMe", "note": "It's within the check.", "ωB97M-V": 276.5, "PBE0-D3(BJ)": 278.8, "r²SCAN-D4": 265.8, "ωB97M(2)": 264.6, "CCSD(T)": 254.8}, {"member": "AsMe", "note": "It's within the check.", "ωB97M-V": 237.2, "PBE0-D3(BJ)": 239.3, "r²SCAN-D4": 229.6, "ωB97M(2)": 236.3, "CCSD(T)": 224.1}, {"member": "SbMe", "note": "It's within the check.", "ωB97M-V": 209.7, "PBE0-D3(BJ)": 209.3, "r²SCAN-D4": 197.3, "ωB97M(2)": 208.7, "CCSD(T)": 198.4}, {"member": "BiMe", "ωB97M-V": 170.1, "PBE0-D3(BJ)": 169.7, "r²SCAN-D4": 155.5, "ωB97M(2)": 169.8, "CCSD(T)": 162.3}, {"member": "SMe", "ωB97M-V": 313.1, "PBE0-D3(BJ)": 312.2, "r²SCAN-D4": 300.8, "ωB97M(2)": 306.0, "CCSD(T)": 294.3}, {"member": "SeMe", "note": "It's within the check.", "ωB97M-V": 264.2, "PBE0-D3(BJ)": 268.3, "r²SCAN-D4": 256.4, "ωB97M(2)": 267.8, "CCSD(T)": 257.7}, {"member": "TeMe", "note": "It's within the check. TeMe has a degenerate ground state, whose spin–orbit lowering (about 22 kJ/mol to first order) is treated only roughly, and may be missed in part or wholly. Every method shares that error. Te has a degenerate ground state, whose spin–orbit lowering (about 27 kJ/mol to first order) is treated only roughly, and may be missed in part or wholly. Every method shares that error.", "ωB97M-V": 228.0, "PBE0-D3(BJ)": 231.1, "r²SCAN-D4": 215.7, "ωB97M(2)": 232.2, "CCSD(T)": 224.3}], "agreement": {"margin": 4.0, "all methods": {"on_each_member's_sign": {"agree": 24, "disagree": 0}, "on_each_pair's_order": {"agree": 233, "disagree": 19, "too_close_to_tell": 24}}, "PBE0-D3(BJ) against ωB97M-V": {"on_each_member's_sign": {"agree": 24, "disagree": 0}, "on_each_pair's_order": {"agree": 251, "disagree": 7, "too_close_to_tell": 18}, "mean_difference": -1.58, "mean_absolute_difference_as_percent_of_the_mean_size": 3.4, "mean_absolute_difference_in_changes_between_members_as_percent_of_their_mean_size": 15.3}, "r²SCAN-D4 against ωB97M-V": {"on_each_member's_sign": {"agree": 24, "disagree": 0}, "on_each_pair's_order": {"agree": 242, "disagree": 12, "too_close_to_tell": 22}, "mean_difference": -8.78, "mean_absolute_difference_as_percent_of_the_mean_size": 6.6, "mean_absolute_difference_in_changes_between_members_as_percent_of_their_mean_size": 21.1}, "ωB97M(2) against ωB97M-V": {"on_each_member's_sign": {"agree": 24, "disagree": 0}, "on_each_pair's_order": {"agree": 256, "disagree": 1, "too_close_to_tell": 19}, "mean_difference": -1.08, "mean_absolute_difference_as_percent_of_the_mean_size": 1.8, "mean_absolute_difference_in_changes_between_members_as_percent_of_their_mean_size": 7.3}, "CCSD(T) against ωB97M-V": {"on_each_member's_sign": {"agree": 24, "disagree": 0}, "on_each_pair's_order": {"agree": 255, "disagree": 2, "too_close_to_tell": 19}, "mean_difference": -8.35, "mean_absolute_difference_as_percent_of_the_mean_size": 3.8, "mean_absolute_difference_in_changes_between_members_as_percent_of_their_mean_size": 10.2}}}, {"quantity": "the length of the bond that breaks, in Å", "methods_and_checks": ["Relaxed in PBE0-D3(BJ), in the DFT code. On 33 measured gas-phase bond lengths, PBE0-D3(BJ) is off by a mean of 0.009 Å (0.5%), and passes the marks that were set beforehand."], "members": [{"member": "LiMe", "PBE0-D3(BJ)": 1.96}, {"member": "TiMe", "PBE0-D3(BJ)": 2.107}, {"member": "ZrMe", "PBE0-D3(BJ)": 2.158}, {"member": "HfMe", "PBE0-D3(BJ)": 2.134}, {"member": "TaMe", "PBE0-D3(BJ)": 2.063}, {"member": "CuMe", "PBE0-D3(BJ)": 1.876}, {"member": "AgMe", "PBE0-D3(BJ)": 2.091}, {"member": "ZnMe", "PBE0-D3(BJ)": 2.005}, {"member": "CdMe", "PBE0-D3(BJ)": 2.229}, {"member": "BMe", "PBE0-D3(BJ)": 1.53}, {"member": "AlMe", "PBE0-D3(BJ)": 1.987}, {"member": "GaMe", "PBE0-D3(BJ)": 2.027}, {"member": "InMe", "PBE0-D3(BJ)": 2.235}, {"member": "SiMe", "PBE0-D3(BJ)": 1.888}, {"member": "GeMe", "PBE0-D3(BJ)": 1.985}, {"member": "SnMe", "PBE0-D3(BJ)": 2.191}, {"member": "PbMe", "PBE0-D3(BJ)": 2.281}, {"member": "PMe", "PBE0-D3(BJ)": 1.833}, {"member": "AsMe", "PBE0-D3(BJ)": 1.961}, {"member": "SbMe", "PBE0-D3(BJ)": 2.163}, {"member": "BiMe", "PBE0-D3(BJ)": 2.258}, {"member": "SMe", "PBE0-D3(BJ)": 1.782}, {"member": "SeMe", "PBE0-D3(BJ)": 1.932}, {"member": "TeMe", "PBE0-D3(BJ)": 2.135}]}]}